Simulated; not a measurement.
{"formula": "Si2TeSe3", "space_group": "Cm", "property": "surface energy and band edges", "of": {"face": "(1 0 0)", "terminations": ["Te, with Se at 0.15 Å beneath it as cut", "2 Se, with 2 Si at 1.19 Å beneath it as cut"]}, "method": {"name": "r²SCAN+rVV10 on a slab", "program": "dft"}, "notes": ["The cut breaks no bond between nearest neighbours.", "The slab's two sides differ, so its energy and stress are their means, and any pair of numbers is in the order of the terminations.", "The slab is bare and stoichiometric. A learned potential (PET-OMat) chose its cut.", "The values leave out spin–orbit coupling.", "The remaining notes are on the crystal's structure and ground state.", "The gap in r²SCAN+rVV10 is typically 20 to 30% too narrow, by our tests."], "caution": "Some of these results are doubtful; see the notes after them.", "structure": {"cell": {"a": 11.356, "b": 5.985, "c": 6.254, "beta": 122.02}, "sites": [["Si", "4b", 0, 0.2455, 0], ["Te", "2a", 0.3642, 0, 0.6309], ["Se", "2a", 0.1269, 0, 0.9208], ["Se", "2a", 0.6197, 0, 0.3191], ["Se", "2a", 0.88, 0, 0.0957]], "relaxed_in": "r²SCAN+rVV10", "starting_structure": "a calculated one from the Open Quantum Materials Database", "slab": {"atoms": 30, "thickness_A": 24.1, "surface_cell": {"a": 5.99, "b": 6.25, "gamma": 90.0}}}, "values": {"mean_surface_energy_J_per_m2": null, "ionisation_energy_eV": null, "electron_affinity_eV": null}, "ground_state": {"method": "r²SCAN+rVV10", "program": "dft", "energy_above_hull_meV_per_atom": 31, "magnetic_order": "none"}, "notes_on_the_results": {"notes": ["As cut, the slab has an electric field inside, from a polar cut or from charge that passes between its sides, and it wasn't relaxed. Another termination of this face needn't have one. Such a field tilts a slab's levels, and makes its energy depend on its thickness. So its figures are unreliable, and none is given as a value."], "on_the_method": {"known_error": "None applies, since it gives no value."}}, "run_times": {"this_property": ["The learned potential PET-OMat, first guess at the structure, which DFT may not use (6 atoms): 8 s on 4 vCPUs (AMD EPYC).", "The learned potential PET-OMat, screening and relaxations of candidate slabs, 5 runs (at most 128 atoms): from 37 s (1 face) to 1.9 min (13 faces) on 16 vCPUs, summing to 5.0 min.", "r²SCAN+rVV10 single point, 4 runs (16 k-points, cell with vacuum): from 15 s (24 atoms) to 28 s (30 atoms) on 16 vCPUs (AMD EPYC), summing to 75 s.", "r²SCAN+rVV10 single point, 5 runs: from 17 s (6 atoms, 80 k-points) to 50 s (18 atoms, 16 k-points, cell with vacuum) on 4 vCPUs (AMD EPYC), summing to 2.2 min.", "r²SCAN+rVV10 relaxation in a fixed cell, 2 runs (9 k-points, cell with vacuum): 16 s (24 atoms, 3 steps) and 23 s (18 atoms, 7 steps) on 16 vCPUs (AMD EPYC).", "r²SCAN+rVV10 single point with band energies (24 atoms, 16 k-points, bands at 26 k-points, cell with vacuum): 45 s on 16 vCPUs (AMD EPYC).", "r²SCAN+rVV10 single point with band energies, 2 runs (6 atoms, bands at 1 k-point): 13 s (48 k-points) and 18 s (100 k-points) on 4 vCPUs (AMD EPYC).", "HSE06 single point with band energies (6 atoms, 100 k-points, bands at 2 k-points): 29 s on 16 vCPUs (AMD EPYC).", "HSE06 single point (18 atoms, 9 k-points, cell with vacuum): 3.9 min on 16 vCPUs (AMD EPYC).", "r²SCAN+rVV10 single point, 5 runs (cell with vacuum): from 20 s (30 atoms, 9 k-points) to 34 s (42 atoms, 12 k-points) on 16 vCPUs (AMD EPYC), summing to 2.3 min.", "r²SCAN+rVV10 single point, 2 runs (6 atoms): 9 s (96 k-points) and 10 s (72 k-points) on 4 vCPUs (AMD EPYC).", "r²SCAN+rVV10 relaxation in a fixed cell, 2 runs (9 k-points, cell with vacuum): 33 s (30 atoms, 5 steps) and 67 s (42 atoms, 6 steps) on 16 vCPUs (AMD EPYC).", "r²SCAN+rVV10 single point with band energies (42 atoms, 8 k-points, bands at 18 k-points, cell with vacuum): 71 s on 16 vCPUs (AMD EPYC).", "HSE06 single point (30 atoms, 9 k-points, cell with vacuum): 2.3 min on 16 vCPUs (AMD EPYC).", "Together these used 5.4 vCPU-hours.", "These runs were for 5 cuts of its faces together."]}}